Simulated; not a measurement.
{"material": "amorphous Sc₀.₆Ti₀.₄O₁.₂₄N₀.₃₁ on GaN", "family": "amorphous insulators on GaN and silicon carbide", "design": {"channel": "GaN", "host": "Sc", "guest": "Ti", "share": 0.4, "nitrogen": 0.2}, "what": "one periodic stack of amorphous Sc₀.₆Ti₀.₄O₁.₂₄N₀.₃₁ and GaN(0001), with two interfaces", "formula": "Ga120Sc27Ti18H18N135O63", "method": "Quenched from the melt with the learned potential PET-MAD, and partly relaxed in r²SCAN with the channel's inner planes held. The barriers use this stack's line-up, HSE06 edges for the channel, and dielectric-dependent PBE0 edges for the vibrating glass. The channel is two mirrored halves, whose backs are capped with hydrogen and face each other across a gap.", "check_against_measurements": {"summary": "Barriers for holes were compared with 18 photoemission values from three groups, mostly of simple oxides on GaN. A change of insulator within one group's values was 0.63 eV off, against 1.03 eV for predicting no change, but among the metal oxides alone it was hardly better than predicting no change. Barriers for electrons failed the same check (1.6 eV off, no better than no change), and oxynitrides, the interface's own dipole and the other properties are unchecked.", "properties": {"barrier for holes": {"bar": "missed, with an error in a change of 0.63 eV, where 0.5 was allowed and predicting no change gives 1.03", "least_change_taken_as_resolved": "0.65 eV"}}, "failed": {"barrier for electrons": "an error in a change of 1.63 eV, against a bar of 0.50 and 1.60 for predicting no change"}}, "known_limit": "Against 12 measured cases on GaN and SiC, ten of this method's conduction edges were within about 0.8 eV, as often high as low. MgO's was about 3 eV too low, and that of an oxide of Al and Ti 1.5 eV too high. So a change in the barrier for electrons between insulators was no better than predicting none.", "caveats": ["By our own rule, a cell is partly crystallised if its cations' strongest Bragg peak is over half a perfect crystal's. Glassy ones have 0.15 to 0.4 of it, and some lie between.", "The hybrid's gaps of these glasses can miss those of real films by about 2 eV either way. Silica's is 9.9 eV against a measured 8.9 (Afanas'ev and Stesmans, 2000), and MgO's barriers on GaN are 2.3 eV for holes and 0.1 for electrons, against a measured 1.2 and 2.8 (Supardan and colleagues, 2019)."], "quench_ps": 13.8, "partly_crystallised": false, "strongest_bragg_peak_of_the_cations": 0.309, "barriers_ev": {"electrons": 0.904, "holes": -0.036}, "r2scan_gap_at_one_k_point_ev": 2.117, "largest_force_left_ev_angstrom": 0.175, "structure_from_learned_potential": {"lattice_angstrom": [[9.567, 5.524, 0.0], [-9.567, 5.524, 0.0], [0.0, 0.0, 46.861]], "sites_fractional": [["Ga", 0.0008, 0.5053, 0.597], ["Ga", 0.1672, 0.8385, 0.5984], ["Ga", 0.9963, 0.9983, 0.5985], ["Ga", 0.1632, 0.3362, 0.5984], ["Ga", 0.3321, 0.6711, 0.5993], ["Ga", 0.3347, 0.1664, 0.5995], ["Ga", 0.4952, 0.4978, 0.5989], ["Ga", 0.6633, 0.8318, 0.5995], ["Ga", 0.5027, 0.0011, 0.5978], ["Ga", 0.6658, 0.333, 0.597], ["Ga", 0.8274, 0.6655, 0.5981], ["Ga", 0.834, 0.17, 0.5993], ["N", 0.1673, 0.6722, 0.5847], ["N", 0.3346, 0.0027, 0.5847], ["N", 0.1661, 0.1683, 0.5864], ["N", 0.3307, 0.5021, 0.5858], ["N", 0.499, 0.833, 0.5845], ["N", 0.4977, 0.3338, 0.5852], ["N", 0.6607, 0.6646, 0.5845], ["N", 0.8302, 0.0003, 0.5857], ["N", 0.6683, 0.1673, 0.5839], ["N", 0.8325, 0.5017, 0.5849], ["N", 0.9968, 0.8318, 0.5852], ["N", 0.9993, 0.3362, 0.5845], ["Ga", 0.1675, 0.6678, 0.5432], ["Ga", 0.3338, 0.0004, 0.5432], ["Ga", 0.1669, 0.1669, 0.5438], ["Ga", 0.3333, 0.5008, 0.5436], ["Ga", 0.5001, 0.8332, 0.5433], ["Ga", 0.4995, 0.3334, 0.5433], ["Ga", 0.6657, 0.6666, 0.5432], ["Ga", 0.8323, 0.9999, 0.5437], ["Ga", 0.6671, 0.1663, 0.5429], ["Ga", 0.8333, 0.5004, 0.543], ["Ga", 0.9996, 0.8329, 0.5434], ["Ga", 0.9996, 0.3332, 0.543], ["N", 0.0, 0.5, 0.5297], ["N", 0.1667, 0.8333, 0.5297], ["N", 0.0, 0.0, 0.5297], ["N", 0.1667, 0.3333, 0.5297], ["N", 0.3333, 0.6667, 0.5297], ["N", 0.3333, 0.1667, 0.5297], ["N", 0.5, 0.5, 0.5297], ["N", 0.6667, 0.8333, 0.5297], ["N", 0.5, 0.0, 0.5297], ["N", 0.6667, 0.3333, 0.5297], ["N", 0.8333, 0.6667, 0.5297], ["N", 0.8333, 0.1667, 0.5297], ["Ga", 0.0, 0.5, 0.4879], ["Ga", 0.1667, 0.8333, 0.4879], ["Ga", 0.0, 0.0, 0.4879], ["Ga", 0.1667, 0.3333, 0.4879], ["Ga", 0.3333, 0.6667, 0.4879], ["Ga", 0.3333, 0.1667, 0.4879], ["Ga", 0.5, 0.5, 0.4879], ["Ga", 0.6667, 0.8333, 0.4879], ["Ga", 0.5, 0.0, 0.4879], ["Ga", 0.6667, 0.3333, 0.4879], ["Ga", 0.8333, 0.6667, 0.4879], ["Ga", 0.8333, 0.1667, 0.4879], ["N", 0.1667, 0.6667, 0.4742], ["N", 0.3333, 1.0, 0.4742], ["N", 0.1667, 0.1667, 0.4742], ["N", 0.3333, 0.5, 0.4742], ["N", 0.5, 0.8333, 0.4742], ["N", 0.5, 0.3333, 0.4742], ["N", 0.6667, 0.6667, 0.4742], ["N", 0.8333, 1.0, 0.4742], ["N", 0.6667, 0.1667, 0.4742], ["N", 0.8333, 0.5, 0.4742], ["N", 0.0, 0.8333, 0.4742], ["N", 1.0, 0.3333, 0.4742], ["Ga", 0.1667, 0.6667, 0.4325], ["Ga", 0.3333, 1.0, 0.4325], ["Ga", 0.1667, 0.1667, 0.4325], ["Ga", 0.3333, 0.5, 0.4325], ["Ga", 0.5, 0.8333, 0.4325], ["Ga", 0.5, 0.3333, 0.4325], ["Ga", 0.6667, 0.6667, 0.4325], ["Ga", 0.8333, 1.0, 0.4325], ["Ga", 0.6667, 0.1667, 0.4325], ["Ga", 0.8333, 0.5, 0.4325], ["Ga", 0.0, 0.8333, 0.4325], ["Ga", 1.0, 0.3333, 0.4325], ["N", 0.0, 0.5, 0.4188], ["N", 0.1667, 0.8333, 0.4188], ["N", 0.0, 0.0, 0.4188], ["N", 0.1667, 0.3333, 0.4188], ["N", 0.3333, 0.6667, 0.4188], ["N", 0.3333, 0.1667, 0.4188], ["N", 0.5, 0.5, 0.4188], ["N", 0.6667, 0.8333, 0.4188], ["N", 0.5, 0.0, 0.4188], ["N", 0.6667, 0.3333, 0.4188], ["N", 0.8333, 0.6667, 0.4188], ["N", 0.8333, 0.1667, 0.4188], ["Ga", 0.0, 0.5, 0.3771], ["Ga", 0.1667, 0.8333, 0.3771], ["Ga", 0.0, 0.0, 0.3771], ["Ga", 0.1667, 0.3333, 0.3771], ["Ga", 0.3333, 0.6667, 0.3771], ["Ga", 0.3333, 0.1667, 0.3771], ["Ga", 0.5, 0.5, 0.3771], ["Ga", 0.6667, 0.8333, 0.3771], ["Ga", 0.5, 0.0, 0.3771], ["Ga", 0.6667, 0.3333, 0.3771], ["Ga", 0.8333, 0.6667, 0.3771], ["Ga", 0.8333, 0.1667, 0.3771], ["N", 0.1667, 0.6667, 0.3634], ["N", 0.3333, 1.0, 0.3634], ["N", 0.1667, 0.1667, 0.3634], ["N", 0.3333, 0.5, 0.3634], ["N", 0.5, 0.8333, 0.3634], ["N", 0.5, 0.3333, 0.3634], ["N", 0.6667, 0.6667, 0.3634], ["N", 0.8333, 1.0, 0.3634], ["N", 0.6667, 0.1667, 0.3634], ["N", 0.8333, 0.5, 0.3634], ["N", 0.0, 0.8333, 0.3634], ["N", 1.0, 0.3333, 0.3634], ["H", 0.3333, 1.0, 0.3416], ["H", 0.1667, 0.1667, 0.3416], ["H", 0.3333, 0.5, 0.3416], ["H", 0.5, 0.8333, 0.3416], ["H", 0.6667, 0.6667, 0.3416], ["H", 0.6667, 0.1667, 0.3416], ["H", 0.8333, 0.5, 0.3416], ["H", 0.0, 0.8333, 0.3416], ["H", 1.0, 0.3333, 0.3416], ["Ga", 0.9982, 0.4985, 0.0071], ["Ga", 0.1585, 0.832, 0.9949], ["Ga", 0.9972, 0.999, 0.0041], ["Ga", 0.1648, 0.3315, 0.003], ["Ga", 0.3325, 0.6682, 0.999], ["Ga", 0.3316, 0.1639, 0.9984], ["Ga", 0.498, 0.4982, 0.0006], ["Ga", 0.6668, 0.8331, 0.0002], ["Ga", 0.5007, 0.001, 0.9966], ["Ga", 0.6647, 0.3252, 0.9972], ["Ga", 0.8297, 0.6622, 0.0018], ["Ga", 0.8295, 0.1619, 0.9989], ["N", 0.1651, 0.6683, 0.0127], ["N", 0.329, 0.9949, 0.0112], ["N", 0.1683, 0.1668, 0.0151], ["N", 0.3316, 0.502, 0.0137], ["N", 0.4983, 0.8333, 0.0123], ["N", 0.5, 0.3308, 0.012], ["N", 0.6644, 0.6642, 0.0143], ["N", 0.83, 0.9983, 0.0152], ["N", 0.6633, 0.1619, 0.0137], ["N", 0.8285, 0.4937, 0.0138], ["N", 0.9976, 0.8295, 0.0137], ["N", 0.9966, 0.3304, 0.0141], ["Ga", 0.1687, 0.6695, 0.0555], ["Ga", 0.3332, 0.9992, 0.0538], ["Ga", 0.1681, 0.1667, 0.0562], ["Ga", 0.3339, 0.5013, 0.0556], ["Ga", 0.5003, 0.8345, 0.0546], ["Ga", 0.5001, 0.3323, 0.0545], ["Ga", 0.6662, 0.6669, 0.0557], ["Ga", 0.8322, 0.9998, 0.0561], ["Ga", 0.6655, 0.1655, 0.0548], ["Ga", 0.8305, 0.4983, 0.0561], ["Ga", 0.0009, 0.8326, 0.0555], ["Ga", 0.9988, 0.3309, 0.0564], ["N", 0.0, 0.5, 0.0691], ["N", 0.1667, 0.8333, 0.0691], ["N", 0.0, 0.0, 0.0691], ["N", 0.1667, 0.3333, 0.0691], ["N", 0.3333, 0.6667, 0.0691], ["N", 0.3333, 0.1667, 0.0691], ["N", 0.5, 0.5, 0.0691], ["N", 0.6667, 0.8333, 0.0691], ["N", 0.5, 0.0, 0.0691], ["N", 0.6667, 0.3333, 0.0691], ["N", 0.8333, 0.6667, 0.0691], ["N", 0.8333, 0.1667, 0.0691], ["Ga", 0.0, 0.5, 0.1108], ["Ga", 0.1667, 0.8333, 0.1108], ["Ga", 0.0, 0.0, 0.1108], ["Ga", 0.1667, 0.3333, 0.1108], ["Ga", 0.3333, 0.6667, 0.1108], ["Ga", 0.3333, 0.1667, 0.1108], ["Ga", 0.5, 0.5, 0.1108], ["Ga", 0.6667, 0.8333, 0.1108], ["Ga", 0.5, 0.0, 0.1108], ["Ga", 0.6667, 0.3333, 0.1108], ["Ga", 0.8333, 0.6667, 0.1108], ["Ga", 0.8333, 0.1667, 0.1108], ["N", 0.1667, 0.6667, 0.1245], ["N", 0.3333, 1.0, 0.1245], ["N", 0.1667, 0.1667, 0.1245], ["N", 0.3333, 0.5, 0.1245], ["N", 0.5, 0.8333, 0.1245], ["N", 0.5, 0.3333, 0.1245], ["N", 0.6667, 0.6667, 0.1245], ["N", 0.8333, 1.0, 0.1245], ["N", 0.6667, 0.1667, 0.1245], ["N", 0.8333, 0.5, 0.1245], ["N", 0.0, 0.8333, 0.1245], ["N", 1.0, 0.3333, 0.1245], ["Ga", 0.1667, 0.6667, 0.1663], ["Ga", 0.3333, 1.0, 0.1663], ["Ga", 0.1667, 0.1667, 0.1663], ["Ga", 0.3333, 0.5, 0.1663], ["Ga", 0.5, 0.8333, 0.1663], ["Ga", 0.5, 0.3333, 0.1663], ["Ga", 0.6667, 0.6667, 0.1663], ["Ga", 0.8333, 1.0, 0.1663], ["Ga", 0.6667, 0.1667, 0.1663], ["Ga", 0.8333, 0.5, 0.1663], ["Ga", 0.0, 0.8333, 0.1663], ["Ga", 1.0, 0.3333, 0.1663], ["N", 0.0, 0.5, 0.1799], ["N", 0.1667, 0.8333, 0.1799], ["N", 0.0, 0.0, 0.1799], ["N", 0.1667, 0.3333, 0.1799], ["N", 0.3333, 0.6667, 0.1799], ["N", 0.3333, 0.1667, 0.1799], ["N", 0.5, 0.5, 0.1799], ["N", 0.6667, 0.8333, 0.1799], ["N", 0.5, 0.0, 0.1799], ["N", 0.6667, 0.3333, 0.1799], ["N", 0.8333, 0.6667, 0.1799], ["N", 0.8333, 0.1667, 0.1799], ["Ga", 0.0, 0.5, 0.2217], ["Ga", 0.1667, 0.8333, 0.2217], ["Ga", 0.0, 0.0, 0.2217], ["Ga", 0.1667, 0.3333, 0.2217], ["Ga", 0.3333, 0.6667, 0.2217], ["Ga", 0.3333, 0.1667, 0.2217], ["Ga", 0.5, 0.5, 0.2217], ["Ga", 0.6667, 0.8333, 0.2217], ["Ga", 0.5, 0.0, 0.2217], ["Ga", 0.6667, 0.3333, 0.2217], ["Ga", 0.8333, 0.6667, 0.2217], ["Ga", 0.8333, 0.1667, 0.2217], ["N", 0.1667, 0.6667, 0.2354], ["N", 0.3333, 1.0, 0.2354], ["N", 0.1667, 0.1667, 0.2354], ["N", 0.3333, 0.5, 0.2354], ["N", 0.5, 0.8333, 0.2354], ["N", 0.5, 0.3333, 0.2354], ["N", 0.6667, 0.6667, 0.2354], ["N", 0.8333, 1.0, 0.2354], ["N", 0.6667, 0.1667, 0.2354], ["N", 0.8333, 0.5, 0.2354], ["N", 0.0, 0.8333, 0.2354], ["N", 1.0, 0.3333, 0.2354], ["H", 0.3333, 1.0, 0.2571], ["H", 0.1667, 0.1667, 0.2571], ["H", 0.3333, 0.5, 0.2571], ["H", 0.5, 0.8333, 0.2571], ["H", 0.6667, 0.6667, 0.2571], ["H", 0.6667, 0.1667, 0.2571], ["H", 0.8333, 0.5, 0.2571], ["H", 0.0, 0.8333, 0.2571], ["H", 1.0, 0.3333, 0.2571], ["N", 0.8366, 0.9221, 0.791], ["Ti", 0.9242, 0.3843, 0.7157], ["Sc", 0.3018, 0.2015, 0.814], ["Sc", 0.6249, 0.7328, 0.7228], ["O", 0.8175, 0.6331, 0.9623], ["O", 0.1766, 0.8622, 0.6383], ["O", 0.9236, 0.6056, 0.9039], ["O", 0.494, 0.518, 0.9614], ["Ti", 0.6384, 0.6377, 0.6548], ["Sc", 0.3918, 0.7895, 0.8607], ["O", 0.0213, 0.7291, 0.6794], ["O", 0.4603, 0.5863, 0.7413], ["O", 0.2517, 0.1813, 0.7341], ["O", 0.7341, 0.2567, 0.8478], ["O", 0.5795, 0.3787, 0.7494], ["Ti", 0.6963, 0.1643, 0.9389], ["N", 0.8666, 0.8146, 0.9185], ["O", 0.9678, 0.0766, 0.7392], ["Ti", 0.5925, 0.1159, 0.826], ["O", 0.0292, 0.5221, 0.6366], ["Sc", 0.3239, 0.8335, 0.9388], ["N", 0.6345, 0.0596, 0.7921], ["Sc", 0.0366, 0.0225, 0.877], ["O", 0.6966, 0.0086, 0.9121], ["O", 0.7795, 0.2271, 0.7399], ["O", 0.2292, 0.0034, 0.686], ["Ti", 0.0158, 0.3703, 0.6581], ["O", 0.5162, 0.1325, 0.6854], ["O", 0.3061, 0.4106, 0.9062], ["O", 0.6635, 0.3096, 0.6356], ["O", 0.1621, 0.1378, 0.8454], ["O", 0.4364, 0.407, 0.8344], ["O", 0.4857, 0.7094, 0.6909], ["Ti", 0.1662, 0.6853, 0.6637], ["O", 0.0052, 0.024, 0.9652], ["Ti", 0.8295, 0.4226, 0.8752], ["O", 0.9807, 0.9779, 0.6377], ["Sc", 0.386, 0.5433, 0.8128], ["Sc", 0.9925, 0.9312, 0.7623], ["O", 0.5568, 0.9806, 0.8545], ["Sc", 0.6702, 0.6636, 0.9406], ["O", 0.678, 0.0025, 0.6814], ["Sc", 0.2888, 0.5685, 0.716], ["O", 0.8087, 0.3302, 0.6848], ["O", 0.11, 0.8634, 0.738], ["O", 0.3014, 0.1606, 0.9592], ["Sc", 0.8779, 0.0474, 0.6676], ["N", 0.6366, 0.8004, 0.64], ["Sc", 0.9839, 0.0735, 0.8185], ["O", 0.1588, 0.3481, 0.6395], ["N", 0.9174, 0.5538, 0.7276], ["O", 0.0073, 0.832, 0.8668], ["Sc", 0.8031, 0.0741, 0.768], ["O", 0.7482, 0.3939, 0.7927], ["O", 0.331, 0.8387, 0.6799], ["Sc", 0.8363, 0.9859, 0.9365], ["Sc", 0.0952, 0.7149, 0.8747], ["Sc", 0.4732, 0.8766, 0.7671], ["N", 0.0075, 0.6641, 0.7822], ["Sc", 0.4406, 0.4897, 0.8758], ["O", 0.4781, 0.4816, 0.64], ["Sc", 0.7517, 0.1048, 0.8756], ["O", 0.2298, 0.7625, 0.8385], ["O", 0.3221, 0.6679, 0.9586], ["N", 0.1124, 0.3848, 0.739], ["O", 0.3042, 0.3595, 0.7835], ["O", 0.5156, 0.7398, 0.7991], ["Sc", 0.7937, 0.6969, 0.879], ["Sc", 0.629, 0.4147, 0.8232], ["Sc", 0.6178, 0.0737, 0.7159], ["N", 0.1369, 0.8087, 0.9543], ["O", 0.3867, 0.6092, 0.8533], ["Sc", 0.599, 0.2202, 0.77], ["O", 0.1269, 0.0593, 0.7915], ["Ti", 0.9574, 0.727, 0.9353], ["O", 0.7816, 0.6457, 0.6367], ["O", 0.7173, 0.7577, 0.8459], ["O", 0.2752, 0.7113, 0.7468], ["Ti", 0.5033, 0.8296, 0.6601], ["O", 0.3035, 0.387, 0.7002], ["N", 0.4639, 0.0369, 0.7452], ["O", 0.3289, 0.6969, 0.6387], ["O", 0.9737, 0.2461, 0.6926], ["O", 0.5003, 0.9989, 0.9563], ["N", 0.8239, 0.1479, 0.9595], ["Ti", 0.106, 0.2143, 0.7161], ["O", 0.6353, 0.9135, 0.7409], ["Ti", 0.6834, 0.1893, 0.6564], ["O", 0.601, 0.6127, 0.9005], ["Ti", 0.1519, 0.1666, 0.9468], ["O", 0.8938, 0.0593, 0.8584], ["Sc", 0.4095, 0.3829, 0.7421], ["O", 0.7878, 0.275, 0.9025], ["N", 0.5157, 0.0062, 0.6383], ["Sc", 0.3243, 0.4963, 0.9424], ["Ti", 0.0617, 0.9178, 0.6666], ["O", 0.1701, 0.331, 0.9629], ["O", 0.3364, 0.1612, 0.6398], ["O", 0.674, 0.5924, 0.7974], ["O", 0.6735, 0.2945, 0.9593], ["Sc", 0.2949, 0.0287, 0.726], ["Sc", 0.7878, 0.5482, 0.7666], ["O", 0.2868, 0.7846, 0.8967], ["Ti", 0.1332, 0.3573, 0.7769], ["N", 0.1139, 0.5298, 0.6879], ["Sc", 0.292, 0.3028, 0.6613], ["O", 0.9042, 0.8704, 0.6892], ["O", 0.6848, 0.6143, 0.6933], ["Ti", 0.093, 0.6915, 0.7484], ["O", 0.9738, 0.218, 0.7934], ["N", 0.4862, 0.1948, 0.8118], ["O", 0.1032, 0.1329, 0.6801], ["O", 0.6866, 0.828, 0.9612], ["N", 0.8543, 0.1954, 0.6401], ["O", 0.0551, 0.1161, 0.9137], ["Sc", 0.0816, 0.5997, 0.8162], ["O", 0.1912, 0.5096, 0.8005], ["Ti", 0.6931, 0.7631, 0.8087], ["Ti", 0.3742, 0.0193, 0.6594], ["Ti", 0.8706, 0.6882, 0.7057], ["O", 0.8143, 0.7354, 0.7406], ["O", 0.71, 0.489, 0.8627], ["N", 0.9874, 0.5215, 0.8548]]}, "structure_after_r2scan": {"lattice_angstrom": [[9.567, 5.524, 0.0], [-9.567, 5.524, 0.0], [0.0, 0.0, 46.861]], "sites_fractional": [["Ga", 0.0011, 0.5013, 0.5977], ["Ga", 0.1666, 0.8347, 0.5977], ["Ga", 0.9961, 0.9967, 0.5992], ["Ga", 0.1664, 0.3354, 0.5981], ["Ga", 0.333, 0.6697, 0.5995], ["Ga", 0.3345, 0.1645, 0.5996], ["Ga", 0.4968, 0.4962, 0.599], ["Ga", 0.6628, 0.8294, 0.6002], ["Ga", 0.5026, 0.9997, 0.5987], ["Ga", 0.6665, 0.3308, 0.5984], ["Ga", 0.8295, 0.6652, 0.5982], ["Ga", 0.8359, 0.1688, 0.6005], ["N", 0.1669, 0.6683, 0.5847], ["N", 0.3346, 0.0007, 0.5849], ["N", 0.1662, 0.1662, 0.5865], ["N", 0.3332, 0.5019, 0.5857], ["N", 0.4996, 0.8324, 0.5848], ["N", 0.4992, 0.3317, 0.5855], ["N", 0.6623, 0.6633, 0.5847], ["N", 0.8304, 0.9986, 0.5861], ["N", 0.6695, 0.166, 0.5846], ["N", 0.8331, 0.4998, 0.5855], ["N", 0.9976, 0.8315, 0.585], ["N", 0.0008, 0.334, 0.5848], ["Ga", 0.1672, 0.6671, 0.5433], ["Ga", 0.3342, 0.0004, 0.5434], ["Ga", 0.1667, 0.1664, 0.5439], ["Ga", 0.3337, 0.501, 0.5437], ["Ga", 0.5002, 0.8334, 0.5436], ["Ga", 0.4999, 0.3331, 0.5436], ["Ga", 0.6658, 0.6666, 0.5434], ["Ga", 0.8322, 0.9998, 0.5441], ["Ga", 0.6673, 0.1662, 0.5435], ["Ga", 0.8332, 0.5, 0.5435], ["Ga", 0.9996, 0.8331, 0.5434], ["Ga", 0.9995, 0.3328, 0.5433], ["N", 0.0, 0.5, 0.5297], ["N", 0.1667, 0.8333, 0.5297], ["N", 0.0, 0.0, 0.5297], ["N", 0.1667, 0.3333, 0.5297], ["N", 0.3333, 0.6667, 0.5297], ["N", 0.3333, 0.1667, 0.5297], ["N", 0.5, 0.5, 0.5297], ["N", 0.6667, 0.8333, 0.5297], ["N", 0.5, 0.0, 0.5297], ["N", 0.6667, 0.3333, 0.5297], ["N", 0.8333, 0.6667, 0.5297], ["N", 0.8333, 0.1667, 0.5297], ["Ga", 0.0, 0.5, 0.4879], ["Ga", 0.1667, 0.8333, 0.4879], ["Ga", 0.0, 0.0, 0.4879], ["Ga", 0.1667, 0.3333, 0.4879], ["Ga", 0.3333, 0.6667, 0.4879], ["Ga", 0.3333, 0.1667, 0.4879], ["Ga", 0.5, 0.5, 0.4879], ["Ga", 0.6667, 0.8333, 0.4879], ["Ga", 0.5, 0.0, 0.4879], ["Ga", 0.6667, 0.3333, 0.4879], ["Ga", 0.8333, 0.6667, 0.4879], ["Ga", 0.8333, 0.1667, 0.4879], ["N", 0.1667, 0.6667, 0.4742], ["N", 0.3333, 1.0, 0.4742], ["N", 0.1667, 0.1667, 0.4742], ["N", 0.3333, 0.5, 0.4742], ["N", 0.5, 0.8333, 0.4742], ["N", 0.5, 0.3333, 0.4742], ["N", 0.6667, 0.6667, 0.4742], ["N", 0.8333, 1.0, 0.4742], ["N", 0.6667, 0.1667, 0.4742], ["N", 0.8333, 0.5, 0.4742], ["N", 0.0, 0.8333, 0.4742], ["N", 1.0, 0.3333, 0.4742], ["Ga", 0.1667, 0.6667, 0.4325], ["Ga", 0.3333, 1.0, 0.4325], ["Ga", 0.1667, 0.1667, 0.4325], ["Ga", 0.3333, 0.5, 0.4325], ["Ga", 0.5, 0.8333, 0.4325], ["Ga", 0.5, 0.3333, 0.4325], ["Ga", 0.6667, 0.6667, 0.4325], ["Ga", 0.8333, 1.0, 0.4325], ["Ga", 0.6667, 0.1667, 0.4325], ["Ga", 0.8333, 0.5, 0.4325], ["Ga", 0.0, 0.8333, 0.4325], ["Ga", 1.0, 0.3333, 0.4325], ["N", 0.0, 0.5, 0.4188], ["N", 0.1667, 0.8333, 0.4188], ["N", 0.0, 0.0, 0.4188], ["N", 0.1667, 0.3333, 0.4188], ["N", 0.3333, 0.6667, 0.4188], ["N", 0.3333, 0.1667, 0.4188], ["N", 0.5, 0.5, 0.4188], ["N", 0.6667, 0.8333, 0.4188], ["N", 0.5, 0.0, 0.4188], ["N", 0.6667, 0.3333, 0.4188], ["N", 0.8333, 0.6667, 0.4188], ["N", 0.8333, 0.1667, 0.4188], ["Ga", 0.0, 0.5, 0.3771], ["Ga", 0.1667, 0.8333, 0.3771], ["Ga", 0.0, 0.0, 0.3771], ["Ga", 0.1667, 0.3333, 0.3771], ["Ga", 0.3333, 0.6667, 0.3771], ["Ga", 0.3333, 0.1667, 0.3771], ["Ga", 0.5, 0.5, 0.3771], ["Ga", 0.6667, 0.8333, 0.3771], ["Ga", 0.5, 0.0, 0.3771], ["Ga", 0.6667, 0.3333, 0.3771], ["Ga", 0.8333, 0.6667, 0.3771], ["Ga", 0.8333, 0.1667, 0.3771], ["N", 0.1667, 0.6667, 0.3634], ["N", 0.3333, 1.0, 0.3634], ["N", 0.1667, 0.1667, 0.3634], ["N", 0.3333, 0.5, 0.3634], ["N", 0.5, 0.8333, 0.3634], ["N", 0.5, 0.3333, 0.3634], ["N", 0.6667, 0.6667, 0.3634], ["N", 0.8333, 1.0, 0.3634], ["N", 0.6667, 0.1667, 0.3634], ["N", 0.8333, 0.5, 0.3634], ["N", 0.0, 0.8333, 0.3634], ["N", 1.0, 0.3333, 0.3634], ["H", 0.3333, 1.0, 0.3416], ["H", 0.1667, 0.1667, 0.3416], ["H", 0.3333, 0.5, 0.3416], ["H", 0.5, 0.8333, 0.3416], ["H", 0.6667, 0.6667, 0.3416], ["H", 0.6667, 0.1667, 0.3416], ["H", 0.8333, 0.5, 0.3416], ["H", 0.0, 0.8333, 0.3416], ["H", 1.0, 0.3333, 0.3416], ["Ga", 0.001, 0.5009, 0.0065], ["Ga", 0.161, 0.8343, 0.995], ["Ga", 0.0035, 0.0075, 0.0017], ["Ga", 0.1696, 0.3352, 0.0016], ["Ga", 0.3357, 0.6692, 0.9988], ["Ga", 0.333, 0.1669, 0.9977], ["Ga", 0.5011, 0.5012, 0.0014], ["Ga", 0.6712, 0.8376, 0.0009], ["Ga", 0.5019, 0.0025, 0.9969], ["Ga", 0.6657, 0.3273, 0.9971], ["Ga", 0.8329, 0.6655, 0.0019], ["Ga", 0.8319, 0.1653, 0.9992], ["N", 0.1683, 0.6706, 0.0127], ["N", 0.3311, 0.9981, 0.0111], ["N", 0.1728, 0.1718, 0.0149], ["N", 0.3345, 0.5042, 0.0141], ["N", 0.5009, 0.8353, 0.0125], ["N", 0.5017, 0.3326, 0.0122], ["N", 0.668, 0.6677, 0.0146], ["N", 0.8356, 0.003, 0.015], ["N", 0.6649, 0.1643, 0.0138], ["N", 0.8311, 0.496, 0.0137], ["N", 0.0003, 0.8354, 0.0129], ["N", 0.0011, 0.3336, 0.0137], ["Ga", 0.1691, 0.6697, 0.0553], ["Ga", 0.3333, 0.9999, 0.0536], ["Ga", 0.1684, 0.1673, 0.0558], ["Ga", 0.3337, 0.5012, 0.0555], ["Ga", 0.5004, 0.8347, 0.0546], ["Ga", 0.4999, 0.3322, 0.0544], ["Ga", 0.6666, 0.6672, 0.0558], ["Ga", 0.8335, 0.0004, 0.0557], ["Ga", 0.6657, 0.1657, 0.0547], ["Ga", 0.8308, 0.4984, 0.0559], ["Ga", 0.0012, 0.8342, 0.0549], ["Ga", 0.9996, 0.3312, 0.056], ["N", 0.0, 0.5, 0.0691], ["N", 0.1667, 0.8333, 0.0691], ["N", 0.0, 0.0, 0.0691], ["N", 0.1667, 0.3333, 0.0691], ["N", 0.3333, 0.6667, 0.0691], ["N", 0.3333, 0.1667, 0.0691], ["N", 0.5, 0.5, 0.0691], ["N", 0.6667, 0.8333, 0.0691], ["N", 0.5, 0.0, 0.0691], ["N", 0.6667, 0.3333, 0.0691], ["N", 0.8333, 0.6667, 0.0691], ["N", 0.8333, 0.1667, 0.0691], ["Ga", 0.0, 0.5, 0.1108], ["Ga", 0.1667, 0.8333, 0.1108], ["Ga", 0.0, 0.0, 0.1108], ["Ga", 0.1667, 0.3333, 0.1108], ["Ga", 0.3333, 0.6667, 0.1108], ["Ga", 0.3333, 0.1667, 0.1108], ["Ga", 0.5, 0.5, 0.1108], ["Ga", 0.6667, 0.8333, 0.1108], ["Ga", 0.5, 0.0, 0.1108], ["Ga", 0.6667, 0.3333, 0.1108], ["Ga", 0.8333, 0.6667, 0.1108], ["Ga", 0.8333, 0.1667, 0.1108], ["N", 0.1667, 0.6667, 0.1245], ["N", 0.3333, 1.0, 0.1245], ["N", 0.1667, 0.1667, 0.1245], ["N", 0.3333, 0.5, 0.1245], ["N", 0.5, 0.8333, 0.1245], ["N", 0.5, 0.3333, 0.1245], ["N", 0.6667, 0.6667, 0.1245], ["N", 0.8333, 1.0, 0.1245], ["N", 0.6667, 0.1667, 0.1245], ["N", 0.8333, 0.5, 0.1245], ["N", 0.0, 0.8333, 0.1245], ["N", 1.0, 0.3333, 0.1245], ["Ga", 0.1667, 0.6667, 0.1663], ["Ga", 0.3333, 1.0, 0.1663], ["Ga", 0.1667, 0.1667, 0.1663], ["Ga", 0.3333, 0.5, 0.1663], ["Ga", 0.5, 0.8333, 0.1663], ["Ga", 0.5, 0.3333, 0.1663], ["Ga", 0.6667, 0.6667, 0.1663], ["Ga", 0.8333, 1.0, 0.1663], ["Ga", 0.6667, 0.1667, 0.1663], ["Ga", 0.8333, 0.5, 0.1663], ["Ga", 0.0, 0.8333, 0.1663], ["Ga", 1.0, 0.3333, 0.1663], ["N", 0.0, 0.5, 0.1799], ["N", 0.1667, 0.8333, 0.1799], ["N", 0.0, 0.0, 0.1799], ["N", 0.1667, 0.3333, 0.1799], ["N", 0.3333, 0.6667, 0.1799], ["N", 0.3333, 0.1667, 0.1799], ["N", 0.5, 0.5, 0.1799], ["N", 0.6667, 0.8333, 0.1799], ["N", 0.5, 0.0, 0.1799], ["N", 0.6667, 0.3333, 0.1799], ["N", 0.8333, 0.6667, 0.1799], ["N", 0.8333, 0.1667, 0.1799], ["Ga", 0.0, 0.5, 0.2217], ["Ga", 0.1667, 0.8333, 0.2217], ["Ga", 0.0, 0.0, 0.2217], ["Ga", 0.1667, 0.3333, 0.2217], ["Ga", 0.3333, 0.6667, 0.2217], ["Ga", 0.3333, 0.1667, 0.2217], ["Ga", 0.5, 0.5, 0.2217], ["Ga", 0.6667, 0.8333, 0.2217], ["Ga", 0.5, 0.0, 0.2217], ["Ga", 0.6667, 0.3333, 0.2217], ["Ga", 0.8333, 0.6667, 0.2217], ["Ga", 0.8333, 0.1667, 0.2217], ["N", 0.1667, 0.6667, 0.2354], ["N", 0.3333, 1.0, 0.2354], ["N", 0.1667, 0.1667, 0.2354], ["N", 0.3333, 0.5, 0.2354], ["N", 0.5, 0.8333, 0.2354], ["N", 0.5, 0.3333, 0.2354], ["N", 0.6667, 0.6667, 0.2354], ["N", 0.8333, 1.0, 0.2354], ["N", 0.6667, 0.1667, 0.2354], ["N", 0.8333, 0.5, 0.2354], ["N", 0.0, 0.8333, 0.2354], ["N", 1.0, 0.3333, 0.2354], ["H", 0.3333, 1.0, 0.2571], ["H", 0.1667, 0.1667, 0.2571], ["H", 0.3333, 0.5, 0.2571], ["H", 0.5, 0.8333, 0.2571], ["H", 0.6667, 0.6667, 0.2571], ["H", 0.6667, 0.1667, 0.2571], ["H", 0.8333, 0.5, 0.2571], ["H", 0.0, 0.8333, 0.2571], ["H", 1.0, 0.3333, 0.2571], ["N", 0.8294, 0.9024, 0.7908], ["Ti", 0.8929, 0.3536, 0.7178], ["Sc", 0.2932, 0.1854, 0.8148], ["Sc", 0.6288, 0.7274, 0.7238], ["O", 0.8194, 0.6355, 0.9626], ["O", 0.1701, 0.8474, 0.6374], ["O", 0.9158, 0.596, 0.9048], ["O", 0.5028, 0.5278, 0.9627], ["Ti", 0.6446, 0.6354, 0.655], ["Sc", 0.3852, 0.7653, 0.8627], ["O", 0.012, 0.7073, 0.6792], ["O", 0.4657, 0.5792, 0.7422], ["O", 0.2498, 0.1696, 0.7336], ["O", 0.7069, 0.2474, 0.8496], ["O", 0.5778, 0.3678, 0.7513], ["Ti", 0.694, 0.1632, 0.9396], ["N", 0.8698, 0.8152, 0.9186], ["O", 0.965, 0.0666, 0.7389], ["Ti", 0.5777, 0.0953, 0.8274], ["O", 0.0302, 0.5106, 0.6371], ["Sc", 0.3238, 0.8305, 0.9388], ["N", 0.6255, 0.0418, 0.7937], ["Sc", 0.0236, 0.0115, 0.878], ["O", 0.6984, 0.0093, 0.9134], ["O", 0.7746, 0.2142, 0.744], ["O", 0.2032, 0.9888, 0.6839], ["Ti", 0.0387, 0.373, 0.6594], ["O", 0.4781, 0.1076, 0.689], ["O", 0.3118, 0.3614, 0.9115], ["O", 0.6686, 0.3054, 0.6369], ["O", 0.152, 0.1208, 0.8462], ["O", 0.4317, 0.3856, 0.8365], ["O", 0.4883, 0.7085, 0.692], ["Ti", 0.1697, 0.6787, 0.6633], ["O", 0.0254, 0.0569, 0.964], ["Ti", 0.8127, 0.4168, 0.8781], ["O", 0.9774, 0.9733, 0.6383], ["Sc", 0.377, 0.5224, 0.8168], ["Sc", 0.9919, 0.921, 0.7615], ["O", 0.5437, 0.9628, 0.8567], ["Sc", 0.678, 0.6771, 0.9418], ["O", 0.6717, 0.9972, 0.6815], ["Sc", 0.294, 0.56, 0.7174], ["O", 0.7517, 0.2796, 0.6923], ["O", 0.1104, 0.8518, 0.7376], ["O", 0.307, 0.1678, 0.9585], ["Sc", 0.8811, 0.0455, 0.669], ["N", 0.6342, 0.7944, 0.6404], ["Sc", 0.9745, 0.053, 0.8192], ["O", 0.1727, 0.3512, 0.6388], ["N", 0.9108, 0.5374, 0.7276], ["O", 0.9983, 0.8197, 0.8675], ["Sc", 0.7949, 0.0566, 0.7691], ["O", 0.7453, 0.3785, 0.7944], ["O", 0.3226, 0.8317, 0.6805], ["Sc", 0.8529, 0.0026, 0.9374], ["Sc", 0.0864, 0.7034, 0.8746], ["Sc", 0.4684, 0.8651, 0.767], ["N", 0.0079, 0.6511, 0.7821], ["Sc", 0.4451, 0.4605, 0.8785], ["O", 0.4876, 0.4811, 0.6396], ["Sc", 0.7429, 0.0965, 0.8764], ["O", 0.2209, 0.7339, 0.8402], ["O", 0.3297, 0.6698, 0.9586], ["N", 0.1216, 0.3749, 0.7408], ["O", 0.3022, 0.3456, 0.7853], ["O", 0.5054, 0.716, 0.8024], ["Sc", 0.7851, 0.6902, 0.8799], ["Sc", 0.6255, 0.3928, 0.8261], ["Sc", 0.6141, 0.0727, 0.716], ["N", 0.1368, 0.8055, 0.9546], ["O", 0.3782, 0.5792, 0.8583], ["Sc", 0.5916, 0.2062, 0.7719], ["O", 0.1203, 0.0462, 0.7918], ["Ti", 0.9579, 0.7244, 0.9354], ["O", 0.7962, 0.6584, 0.6371], ["O", 0.7142, 0.7516, 0.8473], ["O", 0.2726, 0.6977, 0.7472], ["Ti", 0.5057, 0.826, 0.6614], ["O", 0.3131, 0.3838, 0.7016], ["N", 0.4583, 0.0244, 0.7461], ["O", 0.3314, 0.6958, 0.6386], ["O", 0.9632, 0.2499, 0.6945], ["O", 0.4993, 0.9968, 0.9568], ["N", 0.8269, 0.1569, 0.9598], ["Ti", 0.1078, 0.2113, 0.7178], ["O", 0.6327, 0.9054, 0.7414], ["Ti", 0.6825, 0.176, 0.6564], ["O", 0.5811, 0.6135, 0.904], ["Ti", 0.1783, 0.1973, 0.9418], ["O", 0.8834, 0.0501, 0.8588], ["Sc", 0.4082, 0.3733, 0.7437], ["O", 0.784, 0.2704, 0.9033], ["N", 0.5113, 0.0031, 0.6393], ["Sc", 0.3477, 0.5088, 0.94], ["Ti", 0.0418, 0.8839, 0.6649], ["O", 0.1902, 0.3516, 0.9619], ["O", 0.3359, 0.158, 0.6397], ["O", 0.6736, 0.5757, 0.8005], ["O", 0.6682, 0.2938, 0.9593], ["Sc", 0.2967, 0.0193, 0.7231], ["Sc", 0.7828, 0.5339, 0.7688], ["O", 0.2785, 0.7673, 0.8977], ["Ti", 0.1301, 0.3402, 0.7789], ["N", 0.1313, 0.5246, 0.6865], ["Sc", 0.2946, 0.2972, 0.6629], ["O", 0.8999, 0.8592, 0.6894], ["O", 0.6827, 0.6041, 0.6934], ["Ti", 0.0918, 0.6798, 0.7482], ["O", 0.9671, 0.1997, 0.7943], ["N", 0.4766, 0.1768, 0.8121], ["O", 0.101, 0.1516, 0.68], ["O", 0.7018, 0.8416, 0.9624], ["N", 0.8554, 0.1911, 0.6415], ["O", 0.0472, 0.1186, 0.9127], ["Sc", 0.0697, 0.5787, 0.8168], ["O", 0.1825, 0.4887, 0.8035], ["Ti", 0.6863, 0.7455, 0.8097], ["Ti", 0.3614, 0.0104, 0.6597], ["Ti", 0.8652, 0.6705, 0.7068], ["O", 0.8118, 0.722, 0.7412], ["O", 0.6797, 0.4738, 0.8682], ["N", 0.9599, 0.5117, 0.8546]]}, "definitions": "The barrier for holes is the channel's valence edge less the insulator's, and that for electrons is the insulator's conduction edge less the channel's. By our own rule, the glass's valence edge passes over one filled level for every 20 anions, which in oxides usually puts it 0.2 to 0.7 eV under the highest, and with nitrogen can put it further. Its conduction edge passes over up to as many empty levels that are spread over fewer than ten atoms.", "run_times": ["r²SCAN and HSE06 on the channel's crystal (4 atoms): 11 s on 16 vCPUs (Intel Xeon).", "melt, quench and vibrations of the glass with PET-MAD, 6 runs (107 atoms): 1,372 to 1,463 s each on 4 vCPUs (Intel Xeon).", "r²SCAN relaxation of the glass in the DFT code, 6 runs (107 atoms): 263 to 483 s each on 16 vCPUs (AMD EPYC, Intel Xeon).", "levels of the glass in the DFT code, once with HSE06 and twice with dielectric-dependent PBE0, 6 runs (107 atoms): 441 to 778 s each on 16 vCPUs (Intel Xeon).", "melt and quench of the insulator on the channel with PET-MAD, 10 runs (291 atoms): 574 to 1,604 s each on 16 vCPUs (AMD EPYC, Intel Xeon).", "r²SCAN relaxation of the stack in the DFT code, 10 runs (381 atoms): 339 to 1,363 s each on 16 vCPUs (Intel Xeon)."]}